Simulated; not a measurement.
{"property": "adsorption energy", "adsorbate": "SiH2(NEt2)2", "adsorbate_name": "bis(diethylamino)silane", "adsorbate_formula": "C8H22N2Si", "surface": "Ru(0001), with a full layer of H in fcc hollows", "series": ["Adsorption of the disubstituted silanes, SiH2X2, on Ru(0001), with a full layer of H in fcc hollows, changing the group X", "Adsorption of SiH2(NEt2)2 on Ru(0001), changing how the surface is ended"], "definition": "The energy of the slab with one adsorbate, less those of the relaxed clean slab and the free adsorbate, so that a negative one means binding. It has no zero-point, thermal or spin–orbit term.", "method": "Plane-wave PAW DFT, with a dipole correction and Gaussian smearing of 0.2 eV, extrapolated to none. r²SCAN+rVV10 relaxed the slabs at a cutoff of 570 eV with a shifted 2×2 mesh, and their energies are single points with a shifted 3×3 mesh. rev-vdW-DF2 and vdW-DF2 each relaxed the lowest structure and its references again, with no search of its own (so a looser form may be lower in it) and with the slab scaled to its own lattice, at 510 eV (570 for vdW-DF2). The free adsorbate is in a box, at Γ with 0.01 eV of smearing, relaxed from a conformer that the learned potential OrbMol chose. The DFT code's cutoffs are the middle of a smooth edge, and its single points have its search for lower electronic states. The slab's runs have no spin.", "slab": "The slab was cut from the bulk crystal, with 4 atomic layers. The lowest 2 are held at the bulk's places. Its pattern was then repeated in a wider cell. Its cell has 100 Ru and 25 H, and one adsorbate on one side, which is 0.63 per nm².", "search": "The learned potential PET-MAD with D3 and another learned potential proposed poses from 240 starts and 48 further moves. DFT took a few steps in 10 trials, and went on to relax 5. The search was for the whole molecule, and didn't look for its reactions, whose products may lie much lower. Starts were put in contact, so a barrier may lie between the gas and a structure here.", "known_errors": "This sort of face wasn't checked against measurements. On others r²SCAN+rVV10 mostly bound small adsorbates too strongly, with mean errors of 23% for atoms, radicals and CO on bare metals, 31% for other molecules there and 41% on bare conducting compounds. Against the RPA on its own structures, on Cu, Ru, Mo and TiN, r²SCAN+rVV10 bound molecules more strongly by 0.42 eV on average (44%, in 38 cases), and atoms and radicals by 0.45 eV (12%, in 17). rev-vdW-DF2 did so by 21% and 13%. In 70 random cases, two searches that were at least as thorough as this one differed by over 0.05 eV in five (by up to 1.2 eV, or about 50%), and in a sixth only one of them found a minimum with the molecule whole. So a lower structure is missed in a few per cent or more. In 25 cases, 1.3 to 2 times the area moved the energy by 0.02 eV on average (1%), and 0.19 at most. On ten metallic faces two more held layers moved CO's and O's energies by 0.06 eV on average (2%), and by 0.13 at most.", "adsorption_energy_eV": {"r²SCAN+rVV10": -1.0, "rev-vdW-DF2": -0.68, "vdW-DF2": 0.46}, "agreement": "The functionals disagree on the sign, which is negative only in r²SCAN+rVV10 and rev-vdW-DF2. They span 1.46 eV, or 146% of r²SCAN+rVV10's value.", "lower_product_from_another_start": {"about": "So in r²SCAN+rVV10 the whole adsorbate is at best metastable. The barrier to this wasn't calculated and may be high, and other products may lie lower.", "binding": "It has become C8H23N2Si (with H from the slab, bonded to the surface's Ru). Within the slab 3 Ru–H bonds opened.", "energy_from_the_same_zero_eV": {"r²SCAN+rVV10": -1.39, "rev-vdW-DF2": -1.09, "vdW-DF2": null}, "why_null": {"vdW-DF2": "It didn't keep this form in that functional. It is split into C8H22N2Si (with H from the slab, bonded to the surface's Ru) and H (bonded to the surface's Ru). Within the adsorbate 1 Si–H bond opened. Within the slab 3 Ru–H bonds opened."}}, "in_r²SCAN+rVV10": {"geometry": {"about": "A bond here is a distance within 0.4 Å of the sum of two covalent radii, or 0.3 Å with H.", "binding": "Its Si is bonded to 3 Ru of the surface; 2 of its H are each bonded to 1 Ru of the surface. Within the slab 3 Ru–H bonds formed.", "bonds_to_the_surface": {"adsorbate Si (which had bonds to 2 H and 2 N) to surface Ru (which had 3 H among its neighbours)": {"ang": [2.39, 2.44, 2.96], "bond_index_ICOBI": [0.4, 0.35, 0.09]}, "adsorbate H (which had bonds to 1 Si) to surface Ru (which had 3 H among its neighbours)": {"ang": [1.67, 1.67], "bond_index_ICOBI": [0.36, 0.36]}}, "height_of_its_lowest_Si_over_the_outermost_Ru_ang": 2.21, "its_most_changed_bonds_free_and_adsorbed_ang": {"Si–H": [[1.489, 1.699], [1.491, 1.701]], "Si–N": [[1.713, 1.767], [1.711, 1.721]], "C–N": [[1.455, 1.476], [1.457, 1.477], [1.455, 1.466], [1.458, 1.462]]}, "largest_move_in_the_slab_but_for_H_ang": {"Ru": 0.28}, "shortest_distance_to_its_periodic_images_ang": 5.27}, "parts_of_the_energy_eV": {"straining_the_slab": 1.76, "straining_the_adsorbate": 1.55, "between_its_periodic_images_without_the_slab": 0.0, "joining_the_two_in_those_shapes": -4.31}, "rVV10's_term_within_the_whole_eV": -1.0, "bader_charges_e": {"net_on_the_adsorbate's_atoms": 0.31, "at_its_closest_bonds_before_and_after": {"adsorbate H (which had bonds to 1 Si)": [-0.71, -0.43], "adsorbate Si (which had bonds to 2 H and 2 N)": [3.02, 2.6], "surface Ru (which had 3 H among its neighbours)": [0.21, 0.09]}}, "dipole_of_the_free_adsorbate_debye": 1.08, "work_function_clean_and_covered_eV": [5.08, 4.07], "d_band_centre_of_the_clean_site_from_the_fermi_level_eV": {"Ru": -1.81}, "other_relaxed_structures": [{"binding": "Its Si is bonded to 3 Ru of the surface; 2 of its H are each bonded to 1 Ru of the surface. Within the slab 3 Ru–H bonds formed.", "closest_bonds": ["adsorbate Si (which had bonds to 2 H and 2 N) to surface Ru (which had 3 H among its neighbours), 2.40 Å", "adsorbate Si (which had bonds to 2 H and 2 N) to surface Ru (which had 3 H among its neighbours), 2.43 Å"], "energy_from_the_same_zero_eV": -0.94}, {"binding": "No atom of it is within bonding distance of the surface, and it has no ordinary hydrogen bond.", "energy_from_the_same_zero_eV": -0.89}], "structure": {"about": "In Å, from the slab's nearest atom, with z along the outward normal.", "cell_ang": [[13.485, 0.0, 0.0], [-6.743, 11.678, 0.0], [0.0, 0.0, 31.0]], "adsorbate": ["Si 1.36 -0.26 1.95", "H -0.30 -0.09 1.64", "H 3.02 -0.07 1.63", "C -0.18 2.06 4.85", "C 0.30 1.93 3.41", "N 1.33 0.91 3.22", "C 2.53 1.07 4.04", "C 3.21 2.42 3.89", "H -0.57 1.11 5.23", "H 0.62 2.38 5.52", "H -0.97 2.80 4.90", "H -0.56 1.67 2.79", "H 0.65 2.90 3.05", "H 2.29 0.88 5.10", "H 3.24 0.29 3.76", "H 2.58 3.24 4.24", "H 3.47 2.61 2.85", "H 4.13 2.44 4.48", "C 0.08 -2.06 4.67", "C 0.20 -2.42 3.19", "N 1.42 -1.92 2.54", "C 2.66 -2.39 3.20", "C 2.72 -3.88 3.45", "H 0.16 -0.99 4.81", "H 0.85 -2.55 5.27", "H -0.89 -2.39 5.04", "H 0.16 -3.51 3.06", "H -0.66 -2.03 2.65", "H 3.50 -2.10 2.57", "H 2.79 -1.86 4.16", "H 2.02 -4.20 4.23", "H 2.50 -4.45 2.55", "H 3.72 -4.15 3.78"], "nearest_atoms_of_the_slab": ["Ru 0.00 0.00 0.00", "Ru 2.78 0.00 -0.02", "H -1.49 -0.86 0.74", "H 4.25 -0.85 0.74", "H 2.77 1.68 0.72", "H 0.01 1.67 0.70", "H 2.83 -3.15 0.71", "H -0.04 -3.17 0.73", "H 1.38 -5.43 0.75", "H 4.10 3.93 0.75", "H 4.10 -5.45 0.75", "H 1.39 3.94 0.77", "Ru 1.39 -2.35 -0.15", "H 5.45 -3.12 0.77", "Ru 2.75 -4.67 -0.29", "H -2.66 1.57 0.76", "Ru 4.13 -2.35 -0.29", "H -2.68 -3.12 0.76", "Ru -1.34 -2.35 -0.29", "H 5.44 1.57 0.75", "Ru -2.69 0.02 -0.29", "Ru 5.47 0.01 -0.29", "H -1.32 3.92 0.76", "H 1.39 -0.70 -1.15", "Ru 4.11 2.38 -0.29", "Ru -1.33 2.38 -0.29", "H -1.31 -5.45 0.76", "Ru 1.39 2.41 -0.28"]}}, "as_the_other_functionals_relaxed_it": {"rev-vdW-DF2": {"lattice_longer_by_percent": 0.5, "binding": "Its Si is bonded to 2 Ru of the surface; 2 of its H are each bonded to 1 Ru of the surface. Within the slab 3 Ru–H bonds formed.", "bond_from_its_Si_to_Ru_ang": 2.42}, "vdW-DF2": {"lattice_longer_by_percent": 3.6, "binding": "Its Si is bonded to 2 Ru of the surface; 2 of its H are each bonded to 1 Ru of the surface. Within the slab 1 Ru–H bond formed.", "bond_from_its_Si_to_Ru_ang": 2.49}}, "orbital_levels_from_the_vacuum_eV": {"about": "An empty level within 1.2 eV of the vacuum is left out.", "r²SCAN+rVV10": {"free_adsorbate": {"highest_filled": -4.99}}}, "runs_below": "They are those on the slab with its adsorbate, and any that ran out of memory. The references' had like inputs, and are left out with their warnings. The first steps were stopped after six on purpose, which the DFT code can call a failure.", "run_times": ["relaxations with a learned potential, and not DFT (158 atoms): 47 s on one shared H100.", "search for poses with the learned potential PET-MAD-S 1.6.0 and D3 (158 atoms): 2,985 s on 16 vCPUs (AMD EPYC).", "run in the DFT code that needed more memory, 14 runs: 131 to 759 s each on 8 vCPUs (AMD EPYC, Intel Xeon).", "r²SCAN+rVV10 first steps from several poses in the DFT code, 3 runs (158 atoms): 1,243 to 8,887 s each on 16 vCPUs (AMD EPYC, Intel Xeon).", "r²SCAN+rVV10 relaxation, 5 runs (158 atoms): 454 to 2,896 s each on 16 vCPUs (AMD EPYC, Intel Xeon).", "r²SCAN+rVV10 single point, 4 runs (158 atoms): 810 to 2,145 s each on 16 vCPUs (AMD EPYC, Intel Xeon).", "rev-vdW-DF2 relaxation, 2 runs (158 atoms): 600 to 2,163 s each on 16 vCPUs (AMD EPYC, Intel Xeon).", "rev-vdW-DF2 single point, 2 runs (158 atoms): 137 to 265 s each on 32 vCPUs (AMD EPYC, Intel Xeon).", "vdW-DF2 relaxation, 2 runs (158 atoms): 1,802 to 2,248 s each on 16 vCPUs (Intel Xeon).", "vdW-DF2 single point, 2 runs (158 atoms): 105 to 303 s each on 32 vCPUs (AMD EPYC)."]}